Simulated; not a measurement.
{"material": "amorphous SiO₂/largely crystalline HfO₂ with an oxide layer of 75% Mo and 25% In", "family": "dipole layers between amorphous silica and largely crystalline hafnia", "design": {"dopant": "Mo", "codopant": "In", "share": 25}, "added_cations_1e14_per_cm2": {"In": 1.81, "Mo": 5.44}, "method": "Learned potentials made this structure. NEP89 quenched the two films, and PET-MAD relaxed them, and then, with every mass set to 25 u, melted the middle of the stack at 5000 K, held it at 3200 K for 4.5 ps, cooled it to 1400 K in 9 ps and then to 100 K, and relaxed it. r²SCAN at 500 eV (PAW, Γ point, dipole correction) then relaxed it for up to 12 steps, towards 0.12 eV/Å. Atoms tagged 0 stayed where the potentials put them, and those tagged 2 moved as one body. The undoped stacks' and crystalline oxides' values were calculated beforehand in the DFT code, with the same PAW files. A threshold shift is the vacuum step of a blank, which is the same stack with a layer of HfO₂, less this stack's.", "check_against_measurements": "This method missed its check: for six elements, differences between mean shifts were 0.32 V off, where 0.25 was allowed and predicting no change gives 0.44. That supports a large change's direction, and not its size. The other quantities are unchecked. No measured shift was compared for In. No measured shift was compared for Mo.", "limits": "There is no silicon channel, gate metal or fixed charge, and the layer was put at the interface by hand. The potentials have no explicit long-range electrostatics. PET-MAD's energies favour large dipoles more than r²SCAN's do, so it probably exaggerates differences between layers. The slab's free faces can set its gap. The melt's height is fixed by an assumed volume for each oxide, which the added thickness mostly repeats.", "note": "This is one small glass. Its step scatters from glass to glass by 0.6 to 1.2 V, depending on the layer, so only the mean of many is a prediction. A state's shares are as the DFT code divides it among the atoms, and another division would give other shares.", "zero_of_the_shifts": "The blank only adds HfO₂ to HfO₂, which should shift nothing, yet its vacuum step lies 0.26 ± 0.05 V from that of the stack with no layer, for an unknown cause. So the zero of these shifts is unsure by about that much, and those from the blank were mostly more negative than the measured ones.", "threshold_shift_of_all_cells_V": {"mean": -0.289, "standard_error": 0.073, "cells": 125, "mean_from_the_stack_with_no_layer": -0.028}, "r2SCAN": {"vacuum_step_hafnia_less_silica_eV": -1.415, "slab_gap_eV": 2.114, "highest_filled_state_shares": {"O": 0.95, "Si": 0.0, "Hf": 0.05, "Mo": 0.0, "In": 0.0}, "lowest_empty_state_shares": {"O": 0.38, "Si": 0.0, "Hf": 0.04, "Mo": 0.58, "In": 0.0}, "threshold_shift_V": 0.641, "largest_force_left_eV_per_angstrom": 3.243, "dopants": {"In": {"effective_coordination_number": 4.6, "oxygen_bond_angstrom": 2.094, "share_of_its_oxygens_on_Si": 0.36, "share_of_its_oxygens_on_Hf": 0.09}, "Mo": {"effective_coordination_number": 4.12, "oxygen_bond_angstrom": 1.793, "share_of_its_oxygens_on_Si": 0.12, "share_of_its_oxygens_on_Hf": 0.58}}, "Si_O_Si_bridges": 45, "oxygens_on_one_Si": 6, "O_O_bonds": 0}, "structure_from_the_learned_potentials": {"cell_angstrom": [10.5, 10.5, 31.0], "elements": "O O O O O O Si O O O O Si O Si O O O O O O Si Si O O O Si O O Si Si O O Si O O O Si Si O O O Si O Si O Si O O O O O Si Si Si O O Si Si O Si O Si O Si O O O Si O O O Si O O O Hf O O O Hf Hf Hf O O O Hf Hf O O O O O O O O O O O Hf O O Hf O Hf O Hf O O Hf Hf O O Hf O O Hf Hf Hf O O O O O Hf Hf Hf O O O O O O Hf O O O Hf Hf O O Hf Hf O O O O O Mo O O In O Mo O O O O O Mo Mo Mo O O O O O O O Mo In O O O", "tags": "10001101011011010100010001101011110100110100101110011000110110110010001012112222121121221212222111111221211221212112211222212111121221121112221211111111111111111111111111111", "positions_angstrom": [[8.286, 4.195, 14.858], [0.661, 9.747, 8.457], [6.392, 0.08, 6.192], [7.056, 6.276, 8.081], [9.064, 1.039, 12.047], [6.56, 4.393, 9.884], [3.548, 4.322, 8.703], [0.629, 1.4, 13.536], [1.014, 5.761, 5.834], [2.255, 8.696, 10.521], [6.228, 7.718, 13.277], [2.032, 4.522, 6.132], [3.95, 6.971, 11.769], [6.382, 9.324, 10.204], [0.21, 8.219, 6.338], [8.568, 2.052, 9.72], [8.786, 9.761, 7.181], [3.547, 5.363, 9.902], [6.623, 9.384, 8.606], [3.448, 2.837, 9.351], [7.683, 5.137, 9.012], [3.628, 8.515, 11.396], [4.848, 4.446, 7.734], [6.923, 8.059, 6.256], [3.56, 4.6, 5.481], [10.218, 6.396, 9.796], [4.909, 4.381, 11.94], [0.083, 6.417, 8.245], [1.652, 10.028, 9.761], [8.781, 2.547, 8.206], [6.922, 0.238, 10.811], [2.466, 4.918, 12.405], [3.193, 9.204, 14.396], [3.449, 9.262, 12.812], [0.452, 0.403, 6.078], [10.4, 4.186, 12.812], [10.4, 6.648, 6.635], [6.131, 1.59, 6.759], [0.724, 5.454, 10.624], [8.748, 7.509, 12.645], [1.228, 3.154, 5.684], [0.894, 5.244, 12.227], [7.602, 1.926, 7.318], [0.953, 1.858, 6.645], [10.246, 7.851, 10.527], [5.069, 4.354, 6.127], [8.738, 5.816, 10.015], [7.051, 7.964, 10.793], [7.07, 2.759, 11.815], [2.431, 1.623, 7.254], [10.278, 2.245, 7.699], [0.094, 0.544, 12.299], [7.877, 1.52, 11.091], [3.51, 1.493, 8.446], [5.62, 2.829, 5.807], [5.017, 1.381, 7.912], [7.25, 7.154, 12.201], [6.464, 4.234, 11.502], [8.871, 6.285, 6.148], [3.724, 5.395, 11.51], [0.911, 0.502, 10.847], [7.275, 6.494, 6.49], [7.174, 5.521, 12.162], [10.17, 7.994, 12.143], [2.263, 4.556, 7.745], [8.531, 4.134, 8.074], [4.824, 9.185, 10.568], [10.399, 9.663, 7.011], [6.222, 5.468, 5.735], [3.064, 0.186, 9.256], [0.041, 9.443, 12.665], [7.186, 9.444, 7.071], [0.488, 1.273, 21.926], [4.143, 10.238, 25.507], [0.765, 10.286, 18.634], [9.061, 8.009, 21.434], [9.379, 2.591, 23.505], [7.639, 7.797, 25.461], [7.645, 10.24, 25.51], [5.89, 3.838, 25.089], [5.864, 2.551, 21.348], [7.642, 1.18, 23.984], [5.622, 10.286, 17.421], [1.119, 0.926, 16.536], [4.14, 2.545, 25.457], [1.368, 0.232, 20.476], [4.145, 6.425, 23.984], [9.392, 0.061, 23.696], [3.246, 0.341, 14.758], [4.14, 4.988, 25.515], [7.754, 9.382, 21.768], [2.385, 2.584, 23.504], [0.645, 4.984, 25.519], [9.387, 7.838, 23.504], [5.894, 0.062, 23.692], [9.696, 4.077, 19.913], [5.303, 3.365, 19.456], [9.568, 2.486, 16.393], [4.604, 5.355, 20.123], [7.98, 6.384, 21.729], [1.711, 7.192, 19.387], [5.895, 9.09, 25.082], [5.888, 2.588, 23.501], [5.58, 1.718, 18.146], [7.64, 4.989, 25.519], [9.44, 2.702, 21.393], [6.252, 6.168, 19.565], [0.635, 2.542, 25.46], [9.389, 3.839, 25.094], [7.98, 5.389, 19.905], [5.894, 5.309, 23.7], [3.941, 6.698, 21.531], [7.642, 6.428, 23.989], [0.277, 5.408, 15.19], [5.92, 0.934, 20.04], [2.396, 9.087, 25.082], [0.646, 6.422, 23.987], [7.759, 0.134, 20.258], [0.887, 3.787, 21.741], [2.401, 7.834, 23.497], [7.635, 2.546, 25.462], [4.149, 7.795, 25.455], [9.393, 5.312, 23.707], [9.759, 1.084, 17.699], [4.142, 1.176, 23.982], [0.707, 5.322, 20.209], [0.703, 6.561, 21.841], [8.565, 8.951, 19.441], [2.302, 2.087, 20.072], [0.65, 7.793, 25.454], [2.918, 9.645, 20.878], [2.394, 5.306, 23.697], [9.393, 9.091, 25.087], [2.615, 4.595, 20.251], [6.41, 2.741, 16.618], [0.643, 10.234, 25.513], [10.346, 8.483, 18.632], [2.338, 7.851, 21.348], [0.349, 8.964, 20.832], [2.39, 0.058, 23.693], [0.641, 1.174, 23.986], [2.391, 3.838, 25.09], [2.117, 3.095, 15.211], [5.895, 7.837, 23.497], [4.229, 8.509, 15.375], [7.047, 8.023, 16.706], [9.636, 6.686, 19.636], [0.538, 7.123, 15.1], [5.992, 5.394, 15.852], [9.474, 1.329, 19.837], [5.802, 7.312, 15.159], [7.501, 3.792, 21.078], [7.269, 9.787, 16.766], [0.769, 7.494, 17.051], [0.669, 6.835, 12.884], [9.498, 7.777, 15.073], [7.232, 10.37, 15.195], [3.867, 6.049, 18.332], [2.574, 1.58, 15.9], [2.259, 6.217, 17.58], [2.669, 3.1, 21.492], [7.69, 0.883, 18.086], [8.066, 4.877, 17.766], [9.272, 9.701, 17.093], [3.722, 1.859, 17.269], [4.349, 4.024, 21.778], [1.728, 8.57, 14.706], [7.721, 1.488, 21.848], [7.305, 4.269, 16.277], [10.342, 3.121, 14.544], [3.96, 1.65, 21.889], [1.263, 4.859, 18.05], [2.656, 6.177, 15.907]]}, "structure_after_r2SCAN": {"cell_angstrom": [10.5, 10.5, 31.0], "elements": "O O O O O O Si O O O O Si O Si O O O O O O Si Si O O O Si O O Si Si O O Si O O O Si Si O O O Si O Si O Si O O O O O Si Si Si O O Si Si O Si O Si O Si O O O Si O O O Si O O O Hf O O O Hf Hf Hf O O O Hf Hf O O O O O O O O O O O Hf O O Hf O Hf O Hf O O Hf Hf O O Hf O O Hf Hf Hf O O O O O Hf Hf Hf O O O O O O Hf O O O Hf Hf O O Hf Hf O O O O O Mo O O In O Mo O O O O O Mo Mo Mo O O O O O O O Mo In O O O", "tags": "10001101011011010100010001101011110100110100101110011000110110110010001012112222121121221212222111111221211221212112211222212111121221121112221211111111111111111111111111111", "positions_angstrom": [[8.939, 4.231, 14.912], [0.661, 9.747, 8.457], [6.392, 0.08, 6.192], [7.056, 6.276, 8.081], [9.123, 1.093, 12.077], [6.568, 4.399, 9.892], [3.548, 4.322, 8.703], [0.88, 1.284, 13.389], [1.014, 5.761, 5.834], [2.279, 8.765, 10.621], [6.194, 7.572, 13.383], [2.032, 4.522, 6.132], [3.957, 7.034, 11.78], [6.413, 9.312, 10.221], [0.21, 8.219, 6.338], [8.588, 2.06, 9.725], [8.786, 9.761, 7.181], [3.597, 5.385, 9.89], [6.623, 9.384, 8.606], [3.448, 2.837, 9.351], [7.683, 5.137, 9.012], [3.674, 8.6, 11.476], [4.848, 4.446, 7.734], [6.923, 8.059, 6.256], [3.56, 4.6, 5.481], [10.217, 6.381, 9.785], [4.964, 4.46, 11.959], [0.083, 6.417, 8.245], [1.661, 10.02, 9.745], [8.781, 2.547, 8.206], [7.03, 0.194, 10.821], [2.523, 4.958, 12.375], [3.264, 9.214, 14.507], [3.586, 9.336, 12.93], [0.452, 0.403, 6.078], [10.526, 4.082, 12.71], [10.4, 6.648, 6.635], [6.131, 1.59, 6.759], [0.765, 5.443, 10.558], [8.728, 7.543, 12.739], [1.228, 3.154, 5.684], [0.952, 5.207, 12.144], [7.602, 1.926, 7.318], [0.953, 1.858, 6.645], [10.229, 7.824, 10.538], [5.069, 4.354, 6.127], [8.744, 5.805, 10.015], [7.021, 7.939, 10.865], [7.065, 2.739, 11.802], [2.431, 1.623, 7.254], [10.278, 2.245, 7.699], [0.136, 0.502, 12.235], [7.925, 1.518, 11.102], [3.51, 1.493, 8.446], [5.62, 2.829, 5.807], [5.017, 1.381, 7.912], [7.242, 7.124, 12.281], [6.507, 4.239, 11.509], [8.871, 6.285, 6.148], [3.78, 5.457, 11.496], [0.858, 0.49, 10.76], [7.275, 6.494, 6.49], [7.279, 5.484, 12.183], [10.132, 7.975, 12.144], [2.263, 4.556, 7.745], [8.531, 4.134, 8.074], [4.853, 9.267, 10.623], [10.399, 9.663, 7.011], [6.222, 5.468, 5.735], [3.064, 0.186, 9.256], [0.04, 9.415, 12.647], [7.186, 9.444, 7.071], [1.24, 1.075, 21.772], [4.868, 10.038, 25.377], [1.385, 9.946, 18.358], [9.778, 7.818, 21.316], [10.105, 2.391, 23.375], [8.365, 7.598, 25.331], [8.371, 10.04, 25.379], [6.616, 3.639, 24.959], [6.582, 2.367, 21.225], [8.367, 0.98, 23.854], [6.181, 10.352, 17.058], [1.852, 1.548, 17.354], [4.866, 2.345, 25.326], [1.97, 0.052, 20.205], [4.871, 6.225, 23.853], [10.118, -0.139, 23.565], [3.131, 0.249, 15.176], [4.865, 4.788, 25.385], [8.483, 9.195, 21.658], [3.111, 2.385, 23.374], [1.371, 4.784, 25.389], [10.113, 7.639, 23.374], [6.62, -0.138, 23.562], [10.412, 3.875, 19.788], [6.031, 3.22, 19.378], [10.186, 2.12, 16.177], [5.262, 5.195, 20.004], [8.681, 6.206, 21.646], [2.33, 7.008, 19.26], [6.62, 8.89, 24.951], [6.614, 2.388, 23.371], [6.3, 1.591, 18.024], [8.366, 4.789, 25.389], [10.176, 2.476, 21.25], [6.944, 5.967, 19.523], [1.361, 2.342, 25.33], [10.115, 3.639, 24.964], [8.668, 5.183, 19.862], [6.619, 5.109, 23.569], [4.593, 6.529, 21.387], [8.368, 6.228, 23.859], [1.1, 5.236, 14.967], [6.603, 0.763, 19.908], [3.122, 8.887, 24.952], [1.372, 6.222, 23.856], [8.432, -0.094, 20.121], [1.606, 3.592, 21.621], [3.127, 7.634, 23.367], [8.36, 2.346, 25.332], [4.875, 7.595, 25.325], [10.119, 5.112, 23.577], [10.367, 0.798, 17.516], [4.868, 0.976, 23.852], [1.443, 5.114, 20.084], [1.428, 6.365, 21.714], [9.27, 8.728, 19.311], [3.04, 1.849, 19.949], [1.376, 7.593, 25.323], [3.531, 9.512, 20.683], [3.119, 5.107, 23.566], [10.119, 8.891, 24.957], [3.323, 4.325, 20.08], [7.29, 2.712, 16.689], [1.369, 10.034, 25.382], [11.012, 8.16, 18.491], [3.012, 7.716, 21.214], [1.044, 8.781, 20.718], [3.116, -0.141, 23.563], [1.367, 0.974, 23.856], [3.117, 3.638, 24.959], [2.53, 2.932, 15.12], [6.62, 7.637, 23.367], [4.271, 8.465, 15.485], [7.243, 7.969, 16.443], [10.32, 6.469, 19.575], [0.795, 6.942, 14.967], [6.507, 5.291, 15.901], [10.207, 1.065, 19.692], [5.696, 7.071, 15.259], [8.246, 3.582, 21.016], [7.81, 9.641, 16.478], [1.417, 7.197, 16.874], [0.644, 6.782, 12.84], [9.648, 7.175, 15.276], [7.888, 10.251, 14.922], [4.505, 6.063, 18.31], [3.053, 1.706, 16.197], [2.981, 6.076, 17.385], [3.382, 2.864, 21.366], [8.309, 0.636, 17.968], [8.787, 4.926, 17.722], [9.754, 9.455, 16.836], [4.578, 2.098, 17.025], [5.033, 3.835, 21.663], [1.794, 8.501, 14.614], [8.444, 1.27, 21.7], [7.924, 4.321, 16.296], [10.774, 2.977, 14.394], [4.695, 1.46, 21.772], [2.059, 4.69, 17.874], [3.715, 5.866, 15.837]]}, "run_times": ["melt and quench of 2 cells with the learned potential PET-MAD, 64 runs (173 atoms): 3,303 to 6,552 s each on 4 vCPUs (AMD EPYC).", "r²SCAN relaxation, 128 runs (173 atoms): 122 to 1,024 s each on 16 vCPUs (AMD EPYC, Intel Xeon).", "HSE06 single point, 3 runs (173 atoms): 577 to 1,211 s each on 16 vCPUs (AMD EPYC, Intel Xeon)."]}